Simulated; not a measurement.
{"property": "segregation of a dopant, solute or vacancy to a planar fault", "host": "Cu", "host_structure": "fcc", "fault": "intrinsic stacking fault on (1 1 1)", "guest": "Pb on a site of Cu", "series": ["Guests on sites of Cu at the intrinsic stacking fault on (1 1 1) in fcc Cu"], "definition": "A segregation energy is that of the cell with the guest at a site, less that with it at the reference, 11.4 Å from the fault's middle. A negative one means that the fault binds the guest.", "method": "r²SCAN, with plane waves and PAW, in a fixed periodic cell of 132 sites, in which the faults lie 23 Å apart and the guest 8.8 Å from its images. The learned potential PET-MAD, which knows no charge, relaxed 15 starts, with the guest or its neighbours pushed off each site. r²SCAN relaxed every atom, from each ideal site, keeping each start's symmetry. The plane waves faded out smoothly about a cutoff of 450 eV, with Gaussian smearing of 0.2 eV, and energies are taken to zero width. It was relaxed on 4×4×1 k-points, and its energy is on 7×7×2. The DFT code's search for lower electronic states ran on each final structure, on the coarser mesh, and included magnetic ones. PBEsol and RPBE repeated the main sites as single points on r²SCAN's structures, at 360 and 360 eV. The structures were scaled by 0.997 for PBEsol and 1.027 for RPBE, which brings the pure host to that functional's own volume. There is no spin–orbit coupling, and no vibration or temperature. Neighbours are listed out to 3.08 Å, or to 1.22 times the nearest one's distance if that is more.", "known_errors": "No segregation energy has been checked directly. The changes that they imply in an intrinsic fault's energy missed their check against four measured alloys of Cu and Ag, with 5 to 10% of solute: all fell, as measured, but the median error was 75% (8 mJ/m²), and the three of Cu fell too far. Wider or longer cells, or denser k-meshes, moved the energies of ten substitutional solutes in nonmagnetic elemental metals by 0.005 eV (5%) on average, and at most by 0.02. Larger cells weren't tried in compounds. A search with three times the starts and no symmetry changed one of 13 cases drawn at random, none of them an interstitial, by over 0.01 eV. That was Ni in TiN, by 0.06, which can leave its site in several directions. A metal's expansion is an estimate, corrected by the finer mesh's stress and a guessed stiffness, and can differ by 0.05 Å from its relaxed structure's.", "segregation_energy_on_the_site_nearest_the_fault's_middle_eV": {"r2SCAN": -0.099, "PBEsol": -0.105, "RPBE": -0.074}, "agreement": "The methods agree on the sign. They span 0.031, or 33% of their mean size.", "sites": [{"height_ang": -1.04, "segregation_energy_eV": {"r2SCAN": -0.099, "PBEsol": -0.105, "RPBE": -0.074}, "r2SCAN": {"without_the_guest": {"stacking": "hexagonal", "neighbours_ang": "9 Cu at 2.529, 3 Cu at 2.535", "bader_charge_e": 0.0}, "neighbours_ang": "6 Cu at 2.632, 6 Cu at 2.666", "move_off_the_site_ang": 0.0, "bader_charge_e": 0.12, "segregation_on_the_coarser_mesh_eV": -0.08}}, {"height_ang": -3.1, "segregation_energy_eV": {"r2SCAN": -0.039, "PBEsol": -0.043, "RPBE": -0.028}, "r2SCAN": {"without_the_guest": {"stacking": "cubic", "neighbours_ang": "12 Cu at 2.528", "bader_charge_e": 0.0}, "neighbours_ang": "6 Cu at 2.632, 6 Cu at 2.663", "move_off_the_site_ang": 0.0, "bader_charge_e": 0.13, "segregation_on_the_coarser_mesh_eV": -0.041}}, {"height_ang": -5.17, "segregation_energy_eV": {"r2SCAN": -0.002}, "r2SCAN": {"without_the_guest": {"stacking": "cubic", "neighbours_ang": "12 Cu at 2.528", "bader_charge_e": 0.0}, "neighbours_ang": "6 Cu at 2.632, 6 Cu at 2.663", "move_off_the_site_ang": 0.0, "bader_charge_e": 0.13, "segregation_on_the_coarser_mesh_eV": -0.012}}, {"height_ang": -9.3, "segregation_energy_eV": {"r2SCAN": 0.001}, "r2SCAN": {"without_the_guest": {"stacking": "cubic", "neighbours_ang": "12 Cu at 2.528", "bader_charge_e": 0.0}, "neighbours_ang": "6 Cu at 2.633, 6 Cu at 2.665", "move_off_the_site_ang": 0.0, "bader_charge_e": 0.13, "segregation_on_the_coarser_mesh_eV": 0.001}}, {"height_ang": 11.36, "role": "the reference", "stands_at_eV": 0.0, "r2SCAN": {"without_the_guest": {"stacking": "cubic", "neighbours_ang": "12 Cu at 2.528", "bader_charge_e": 0.0}, "neighbours_ang": "6 Cu at 2.632, 6 Cu at 2.665", "move_off_the_site_ang": 0.0, "bader_charge_e": 0.12}}], "change_in_the_fault's_energy_for_each_percent_of_those_sites_mJ_per_m2": {"about": "It's an estimate for dilute guests spread at random, with no segregation. One part sums the energies on the 6 atomic planes of Cu nearest the fault, and is uncertain by about 0.9, from the reference alone. The other is from the fault's own stress, as each per cent changes the lattice by +0.418%, taken as alike along all axes.", "r2SCAN": -6.7, "its_parts": {"from_the_sites": -8.1, "from_the_lattice": 1.4}}, "relaxation_volume_at_the_reference_from_the_cell's_pressure_r2SCAN_ang3": 14.3, "clean_fault_r2SCAN": {"energy_mJ_per_m2": 50.4, "expansion_along_the_normal_ang": 0.01, "volume_for_each_site_ang3": 11.43}, "perfect_crystal_r2SCAN": {"space_group": "Fm-3m (225)", "unstrained_cell_to_which_the_indices_refer": {"a_ang": 3.576, "b_ang": 3.576, "c_ang": 3.576, "alpha": 90.0, "beta": 90.0, "gamma": 90.0}, "bulk_modulus_at_fixed_shape_and_sites_GPa": 162}, "structures_r2SCAN": {"about": "The atoms are those nearest the guest, in Å from it, with z along the fault's normal.", "cell_ang": [[7.585, -4.379, 0.0], [0.0, 8.759, 0.0], [0.0, 0.0, 22.719]], "at_a_height_of_-1.04_ang": ["Pb 0.000 0.000 0.000", "Cu 1.324 2.275 0.001", "Cu 2.632 0.009 0.001", "Cu -1.308 -2.284 0.001", "Cu 1.308 -2.284 0.001", "Cu -2.632 0.009 0.001", "Cu -1.324 2.275 0.001", "Cu 1.321 0.762 -2.186", "Cu 0.000 -1.525 -2.186", "Cu -1.321 0.762 -2.186", "Cu 1.319 0.762 2.188", "Cu 0.000 -1.524 2.188", "Cu -1.319 0.762 2.188", "Cu -2.522 -1.456 -2.088", "Cu 2.522 -1.456 -2.088", "Cu 0.000 2.913 -2.088", "Cu -2.524 -1.457 2.100", "Cu 2.524 -1.457 2.100", "Cu 0.000 2.915 2.100", "Cu 0.000 0.000 4.191", "Cu -3.786 -2.186 0.003", "Cu 0.000 4.371 0.003", "Cu 3.786 -2.186 0.003", "Cu 1.262 -3.673 -2.092", "Cu -2.550 2.930 -2.092", "Cu 1.265 -3.671 2.102", "Cu -2.546 2.931 2.102", "Cu -1.266 -0.731 -4.186", "Cu 0.000 1.461 -4.186", "Cu 1.266 -0.731 -4.186"], "at_the_reference": ["Pb 0.000 0.000 0.000", "Cu 1.316 2.280 0.000", "Cu 2.632 0.000 0.000", "Cu -1.316 -2.280 0.000", "Cu 1.316 -2.280 0.000", "Cu -2.632 0.000 0.000", "Cu -1.316 2.280 0.000", "Cu 1.320 0.762 -2.186", "Cu -1.320 -0.762 2.186", "Cu 1.320 -0.762 2.186", "Cu 0.000 -1.525 -2.186", "Cu 0.000 1.525 2.186", "Cu -1.320 0.762 -2.186", "Cu 2.524 1.457 2.089", "Cu -2.524 -1.457 -2.089", "Cu 0.000 -2.914 2.089", "Cu 2.524 -1.457 -2.089", "Cu -2.524 1.457 2.089", "Cu 0.000 2.914 -2.089", "Cu 3.793 2.190 0.000", "Cu 0.000 4.379 0.000", "Cu 3.793 -2.190 0.000", "Cu 2.548 -2.929 2.090", "Cu 1.263 -3.672 -2.090", "Cu -1.263 3.672 2.090", "Cu -2.548 2.929 -2.090", "Cu 1.266 0.731 4.186", "Cu -1.266 -0.731 -4.186", "Cu 0.000 -1.461 4.186", "Cu 1.266 -0.731 -4.186"]}, "run_times": ["r²SCAN relaxation of the perfect crystal, in the DFT code (1 atoms): 12 s on 8 vCPUs (AMD EPYC).", "r²SCAN relaxation of a fault, with single points of it and of the perfect crystal, in the DFT code (11 atoms): 221 s on 16 vCPUs (AMD EPYC).", "a search of a guest's sites and forms on the learned potential PET-MAD (132 atoms): 46 s on 16 vCPUs (AMD EPYC).", "r²SCAN runs of the wide cell without a guest, in the DFT code, 2 runs (132 atoms): 48 to 160 s each on 16 vCPUs (AMD EPYC).", "r²SCAN relaxation and single point of a guest at one site, in the DFT code, 5 runs (132 atoms): 742 to 932 s each on 16 vCPUs (AMD EPYC).", "PBEsol search for the perfect crystal's volume, in the DFT code (1 atoms): 4 s on 8 vCPUs (AMD EPYC).", "PBEsol single points on r²SCAN's structures, in the DFT code, 3 runs (132 atoms): 216 to 436 s each on 16 vCPUs (AMD EPYC).", "RPBE search for the perfect crystal's volume, in the DFT code (1 atoms): 6 s on 8 vCPUs (AMD EPYC).", "RPBE single points on r²SCAN's structures, in the DFT code, 3 runs (132 atoms): 191 to 437 s each on 16 vCPUs (AMD EPYC)."]}